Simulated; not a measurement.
{"formula": "Cs2TlSbBr6", "space_group": "P2_1/c", "property": "Mössbauer parameters", "of": {"nucleus": "121Sb"}, "method": {"name": "r²SCAN+rVV10", "program": "dft", "known_error": "In our tests its isomer shifts missed 16 measured ones by 0.5 mm/s on average, and its quadrupole couplings missed 83 measured ones of various elements, three of them Sb's, by 10% in the median."}, "notes": ["The parameters are for atoms at rest. Velocities are for the γ ray of 37.13 keV. The coupling is eQVzz, for the ground level's tabulated quadrupole moment Q of −543 mb (Stone, IAEA, INDC(NDS)-0833, 2021).", "The isomer shift is against InSb, from the density at the nucleus by a straight line that is fitted to the measured shifts of 16 sites. In our tests that line put InSb itself at +0.47 mm/s, and not at zero. How well it ranks similar crystals hasn't been tested.", "Spin–orbit coupling is left out, which can move the gradients at and beside Tl and Sb. In our tests it moved some heavy elements' by next to nothing, and Bi's in Bi₂Se₃ by over half.", "The remaining notes are on the crystal's structure and ground state.", "Without spin–orbit coupling, the gap in r²SCAN+rVV10 of a halide of Tl or Pb is typically about 10% too narrow.", "With spin–orbit coupling a gap in r²SCAN+rVV10 is usually too narrow, so it needn't be nearer the real one than the gap without."], "values": {"sites": {"Sb": {"isomer_shift_mm_per_s": -9.51, "quadrupole_coupling_mm_per_s": -0.24, "Vzz_1e21_V_per_m2": 0.55, "asymmetry": 0.77, "Vzz_axis": "at 17° to its shortest bond (to Br)"}}}, "structure": {"cell": {"a": 7.82, "b": 8.517, "c": 14.138, "beta": 123.98}, "sites": [["Cs", "4e", 0.2823, 0.0735, 0.7528], ["Tl", "2a", 0, 0, 0], ["Sb", "2d", 0.5, 0, 0.5], ["Br", "4e", 0.2008, 0.0056, 0.2646], ["Br", "4e", 0.234, 0.6765, 0.0328], ["Br", "4e", 0.3557, 0.2167, 0.0319]], "relaxed_in": "r²SCAN+rVV10", "starting_structure": "a calculated one from the Alexandria database"}, "ground_state": {"method": "r²SCAN+rVV10", "program": "dft", "energy_above_hull_meV_per_atom": 25, "magnetic_order": "none"}, "notes_on_the_results": {"notes": ["By Löwdin's projections, Sb's valence shell holds 1.95 s and 2.13 p electrons, of which the p orbital along the axis of Vzz holds 0.71 electrons, and the two across it 0.71 each on average. These counts move charge from anions to cations, so they compare only between sites with like neighbours, and to about 0.03 electron. In our tests an imbalance of under 0.2 electron followed the gradient poorly. In a few test crystals an s electron was worth about −19 mm/s of shift, and a p electron +1."]}, "run_times": {"this_property": ["r²SCAN+rVV10 single point with electric field gradients (20 atoms, 60 k-points): 17 s on 16 vCPUs (Intel Xeon).", "r²SCAN+rVV10 single point (20 atoms, 60 k-points): 30 s on 16 vCPUs (Intel Xeon).", "Together these used 13 vCPU-minutes."]}}